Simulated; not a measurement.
{"formula": "BaSrCaWO6", "space_group": "Cm", "property": "Raman spectrum", "method": {"name": "harmonic modes at Γ, from force constants, Born charges and Raman tensors by perturbation theory in r²SCAN, with Placzek's formula for a powder's areas at 532 nm and 300 K, off resonance", "program": "The DFT code, with our own scripts for the modes, their symmetries and their areas", "known_error": "In our tests on 40 insulators, half of 110 measured Raman lines were met within 1.4%, and nine in ten within 7%; the line of largest area was the one that is measured strongest in 8 of 10 crystals (whose spectra we took from memory), and no efficiency was set against a measured one."}, "notes": ["Strongest means of largest area. Widths aren't calculated, and a narrow line may stand taller.", "A mode whose frequency is imaginary or zero has no Raman strength.", "Only a few kinds of bond are examined in naming a mode's motion, so it may also stretch others.", "Polar modes are given at their transverse frequencies, with only the Raman area that is scattered within about 15 cm⁻¹ of those. Their longitudinal and oblique waves scatter at other frequencies, and are left out of the lines, the total and the shares.", "A negative frequency is an imaginary one.", "Stability away from Γ wasn't calculated.", "The values leave out spin–orbit coupling.", "The remaining notes are on the crystal's structure and ground state.", "In a wide-gap oxide of Ti, V, Nb, Ta, Mo or W, the gap in r²SCAN is typically 0 to 15% below the measured edge of absorption, by our tests."], "caution": "Some of these results are doubtful; see the notes after them.", "structure": {"cell": {"a": 10.121, "b": 5.87, "c": 5.92, "beta": 125.15}, "sites": [["Ba", "2a", 0, 0, 0], ["Sr", "2a", 0.4975, 0, 0.4826], ["Ca", "2a", 0.2501, 0, 0.747], ["W", "2a", 0.7487, 0, 0.2472], ["O", "2a", 0.5236, 0, 0.9388], ["O", "2a", 0.976, 0, 0.5315], ["O", "4b", 0.2093, 0.2769, 0.4419], ["O", "4b", 0.2861, 0.2605, 0.0681]], "relaxed_in": "r²SCAN", "starting_structure": "a calculated one from the Materials Project"}, "values": {"lines_allowed_by_symmetry": 27, "strongest_line_cm-1": 824, "strongest_line_percent_of_area": 32, "strongest_line_efficiency_1e-9_per_cm_per_sr": 160, "total_efficiency_1e-9_per_cm_per_sr": 490, "lines": [{"frequency_cm-1": -7, "symmetry": "A″", "area_percent_of_strongest": null, "kinetic_energy_and_motion": "O 69%, Sr 28%; turns WO₆ groups"}, {"frequency_cm-1": 89, "symmetry": "A″", "area_percent_of_strongest": 7, "kinetic_energy_and_motion": "O 96%; turns WO₆ groups"}, {"frequency_cm-1": 113, "symmetry": "A″", "area_percent_of_strongest": 9, "kinetic_energy_and_motion": "Ba 51%, O 27%, W 17%"}, {"frequency_cm-1": 116, "symmetry": "A′", "area_percent_of_strongest": 27, "kinetic_energy_and_motion": "Ba 65%, Sr 28%"}, {"frequency_cm-1": 121, "symmetry": "A′", "area_percent_of_strongest": 7, "kinetic_energy_and_motion": "Sr 54%, W 19%, O 16%"}, {"frequency_cm-1": 122, "symmetry": "A″", "area_percent_of_strongest": 32, "kinetic_energy_and_motion": "Sr 47%, O 33%, Ba 19%"}, {"frequency_cm-1": 126, "symmetry": "A′", "area_percent_of_strongest": 20, "kinetic_energy_and_motion": "Ba 58%, Sr 34%"}, {"frequency_cm-1": 141, "symmetry": "A′", "area_percent_of_strongest": 2, "kinetic_energy_and_motion": "Sr 49%, W 25%"}, {"frequency_cm-1": 203, "symmetry": "A′", "area_percent_of_strongest": 6, "kinetic_energy_and_motion": "O 96%; turns WO₆ groups"}, {"frequency_cm-1": 204, "symmetry": "A″", "area_percent_of_strongest": "<1", "kinetic_energy_and_motion": "O 91%; bends WO₆ groups"}, {"frequency_cm-1": 217, "symmetry": "A″", "area_percent_of_strongest": 4, "kinetic_energy_and_motion": "O 91%; bends WO₆ groups"}, {"frequency_cm-1": 241, "symmetry": "A′", "area_percent_of_strongest": 2, "kinetic_energy_and_motion": "O 47%, Ca 47%"}, {"frequency_cm-1": 263, "symmetry": "A′", "area_percent_of_strongest": 1, "kinetic_energy_and_motion": "Ca 59%, O 31%"}, {"frequency_cm-1": 265, "symmetry": "A″", "area_percent_of_strongest": "<1", "kinetic_energy_and_motion": "O 60%, Ca 32%; bends WO₆ groups"}, {"frequency_cm-1": 281, "symmetry": "A′", "area_percent_of_strongest": 2, "kinetic_energy_and_motion": "O 79%; bends WO₆ groups"}, {"frequency_cm-1": 299, "symmetry": "A″", "area_percent_of_strongest": "<1", "kinetic_energy_and_motion": "Ca 48%, W 34%, O 19%"}, {"frequency_cm-1": 313, "symmetry": "A′", "area_percent_of_strongest": 1, "kinetic_energy_and_motion": "O 36%, Ca 34%, W 29%"}, {"frequency_cm-1": 324, "symmetry": "A′", "area_percent_of_strongest": 1, "kinetic_energy_and_motion": "O 47%, Ca 27%, W 25%; bends WO₆ groups"}, {"frequency_cm-1": 414, "symmetry": "A″", "area_percent_of_strongest": 28, "kinetic_energy_and_motion": "O 100%; bends WO₆ groups"}, {"frequency_cm-1": 426, "symmetry": "A′", "area_percent_of_strongest": 21, "kinetic_energy_and_motion": "O 99%; bends WO₆ groups"}, {"frequency_cm-1": 435, "symmetry": "A′", "area_percent_of_strongest": 31, "kinetic_energy_and_motion": "O 100%; bends WO₆ groups"}, {"frequency_cm-1": 566, "symmetry": "A′", "area_percent_of_strongest": "<1", "kinetic_energy_and_motion": "O 97%; stretches W–O antisymmetrically"}, {"frequency_cm-1": 567, "symmetry": "A″", "area_percent_of_strongest": "<1", "kinetic_energy_and_motion": "O 97%; stretches W–O antisymmetrically"}, {"frequency_cm-1": 586, "symmetry": "A′", "area_percent_of_strongest": "<1", "kinetic_energy_and_motion": "O 97%; stretches W–O antisymmetrically"}, {"frequency_cm-1": 588, "symmetry": "A″", "area_percent_of_strongest": 2, "kinetic_energy_and_motion": "O 100%; stretches W–O antisymmetrically"}, {"frequency_cm-1": 594, "symmetry": "A′", "area_percent_of_strongest": 3, "kinetic_energy_and_motion": "O 99%; stretches W–O antisymmetrically"}, {"frequency_cm-1": 824, "symmetry": "A′", "area_percent_of_strongest": 100, "kinetic_energy_and_motion": "O 100%; stretches W–O symmetrically"}], "optical_modes_by_where_symmetry_allows_them": {"Raman and infrared": "16A′ + 11A″"}, "mean_electronic_permittivity": 4.08}, "ground_state": {"method": "r²SCAN", "program": "dft", "energy_above_hull_meV_per_atom": 14, "magnetic_order": "none"}, "notes_on_the_results": {"notes": ["In the vibration at 824 cm⁻¹, with the largest move of an atom taken as 0.1 Å, the first-order changes of length include +0.09 to +0.10 Å for W–O (1.91 to 1.93 Å long), −0.10 to −0.08 Å for Ca–O (2.28 to 2.31 Å long, and changing most at 2.29), −0.03 to 0.00 Å for Sr–O (2.56 to 2.97 Å long, and changing most at 2.56) and −0.02 to 0.00 Å for Ba–O (2.64 to 3.09 Å long, and changing most at 2.64).", "For the three strongest lines, the sites with at least 15% of the kinetic energy are: O4 (34%), O3 (33%) and O2 (19%) in the A′ line at 824 cm⁻¹; Sr (47%) and Ba (19%) in the A″ line at 122 cm⁻¹; O2 (29%), O1 (26%), O4 (25%) and O3 (20%) in the A′ line at 435 cm⁻¹. An element's sites are numbered in the structure's order.", "The lowest frequency is too near zero to tell whether the crystal would distort, since for such a vibration a real one under 29 cm⁻¹ can't be told from an imaginary one."]}, "run_times": {"this_property": ["r²SCAN DFPT Γ-point phonons, permittivity and Born charges with their ground state (10 atoms, 4×4×4 k-mesh, further k-points of its own for the field's response): 38 s on 16 vCPUs (Intel Xeon).", "r²SCAN DFPT Raman tensors and χ⁽²⁾ with their ground state (10 atoms, 3×3×3 k-mesh, 5×5×5 k-mesh for the density and further k-points of its own for the field's response): 1.7 min on 16 vCPUs (AMD EPYC).", "Together these used 37 vCPU-minutes."]}}